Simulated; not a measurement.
{"molecule": "ZnEt(CF3)", "what": "The cross section and rate for the ionisation of ethyl(trifluoromethyl)zinc by electrons, with its polarisability, in the gas", "formula": "C3H5F3Zn", "ligands": {"Et": "ethyl", "CF3": "trifluoromethyl"}, "about": "Each species is calculated as one molecule in vacuum, in its lowest form found. Molecules are chosen to fill series, and some have never been made.", "series": ["The ions of Zn(CF3)X, in the gas", "The ions of ZnEtX, in the gas", "The ions of ZnEt₂₋ₙ(CF3)ₙ, in the gas"], "method": {"structure": "The lowest form found of the neutral, a singlet, from starts that the learned potential OrbMol-v2 proposed. It was relaxed in ωB97X-D3(BJ), in PySCF.", "cross_section": "The binary-encounter-Bethe (BEB) model of Kim and Rudd (Phys. Rev. A 50, 3954), a formula with no fitted constant, on the binding and kinetic energies of Hartree–Fock orbitals from PySCF 2.15.1. Those are in def2-TZVP. The level with the largest share (98%) of the orbital that ωB97X-D3(BJ)'s ion lacks is moved to ωB97M-V's vertical ionisation energy, as is any that lies above that, and the others keep Hartree–Fock's energies, which are often too deep. The rates depend strongly on those levels, so they're rougher than the peak. It's the total over all the ions that a collision gives, but leaves out excitation followed by autoionisation. Orbitals of like energies are listed together. Atoms beyond Ne have that basis uncontracted, and SBKJC core potentials, after Huo and Kim (Chem. Phys. Lett. 319, 576). Ionisation from those cores is left out.", "on_G₀W₀'s_levels": "The same sum, on ωB97X-D3(BJ)'s orbitals in that basis, with their binding energies from PySCF's G₀W₀ (density-fitted, by analytic continuation), and with no level moved. Each estimates a band of the photoelectron spectrum, without spin–orbit coupling, though beyond about 20 eV a real band often breaks up into satellites. Levels that DFT puts deeper than 40 eV only keep DFT's energies, and are marked so. A level's make-up is Löwdin's, in the free atoms' orbitals.", "dipole_and_polarisability": "ωB97M-V without its VV10 term, in PySCF, with all electrons in x2c-TZVPPall and diffuse functions. The polarisability is the electronic part alone, from the dipole in small static fields."}, "checks_against_measurements": ["On 13 measured peak cross sections of main-group molecules (etchants, CO2 and halides of Si, Ga, Ge and Sn), BEB on Hartree–Fock's levels is off by a mean of 1.54 Å² (20.6%), and it misses the limits that were set beforehand (20% in values, 50% in their differences, and 85% of those with the right sign). Its mean signed error is -9.8%, and its largest is 3.71 Å². Its differences between related molecules are 38% off, and 10 of the 11 that are clearly not zero have the right sign. On those 13, BEB on G₀W₀'s levels is off by 22.7%, and misses the limits too. On 7 more (alcohols, oxides of nitrogen and C2H2), which are too few to judge, the two are off by 12.5% and 20.6%, or 16.1% and 19.5% with a rough value for SiMe4.", "The rates, and the cross sections away from the peak, aren't checked.", "On 240 measured photoelectron bands up to 20 eV, of 50 small closed-shell molecules with no metal (matched in order), G₀W₀ is off by a mean of 0.24 eV (1.6%) and at most 1.0 eV, which passes the limit of 3% that was set beforehand. On 58 measured first bands of closed shells, many with heavy atoms, G₀W₀ is off by a mean of 0.15 eV (1.3%) and at most 0.5 eV, which passes the limit of 3% that was set beforehand. Radicals' aren't checked.", "On 16 measured polarisabilities (of hydrides, halides, three metallocenes and OsO4), ωB97M-V is off by a mean of 0.31 Å³ (3.6%), which passes the limit of 6% that was set beforehand, as do its trends. It had no case like this one, so this counts as unchecked."], "vertical_ionisation_energy_eV": {"ωB97M-V": 9.93, "PBE0-D3(BJ)": 9.63, "r²SCAN-D4": 9.41, "B2GP-PLYP-D3(BJ)": 9.92}, "Hartree–Fock_orbitals_[binding_eV,kinetic_eV,electrons]": [[10.5, 36.8, 2, "moved to the ionisation energy"], [12.7, 59.5, 2], [13.5, 29.0, 2], [14.0, 33.7, 2], [15.8, 27.8, 2], [16.4, 26.7, 2], [16.9, 94.0, 2], [17.2, 90.9, 4], [18.5, 85.4, 4], [20.6, 125.4, 2], [21.2, 89.9, 4], [21.9, 145.2, 2], [22.4, 292.2, 8], [23.2, 109.7, 2], [25.4, 83.9, 2], [27.7, 36.6, 2], [43.5, 105.6, 4], [45.9, 92.0, 2], [106.9, 151.2, 6], [159.2, 79.2, 2], [305.3, 435.9, 4], [311.6, 436.5, 2], [715.8, 1013.4, 6]], "BEB_cross_section_Å²": {"10 eV": 0.00843, "12 eV": 0.261, "15 eV": 0.893, "20 eV": 2.74, "30 eV": 6.43, "50 eV": 10.2, "70 eV": 11.6, "100 eV": 12.0, "200 eV": 10.6, "500 eV": 6.95, "1000 eV": 4.45}, "its_peak": {"eV": 98, "Å²": 12.0}, "BEB_rate_coefficient_for_Maxwellian_electrons_m³_per_s": {"kT = 2 eV": {"value": 1.5e-16, "with_the_methods'_highest_and_lowest_ionisation_energies": [1.5e-16, 2e-16]}, "kT = 3 eV": {"value": 1.4e-15, "with_the_methods'_highest_and_lowest_ionisation_energies": [1.4e-15, 1.6e-15]}, "kT = 5 eV": {"value": 1e-14, "with_the_methods'_highest_and_lowest_ionisation_energies": [1e-14, 1.1e-14]}, "kT = 10 eV": {"value": 6.3e-14, "with_the_methods'_highest_and_lowest_ionisation_energies": [6.3e-14, 6.6e-14]}}, "on_G₀W₀'s_levels": {"G₀W₀_levels_[binding_eV,kinetic_eV,electrons,make-up]": [[10.1, 45.3, 2, "62% C 2p"], [11.9, 59.9, 2, "29% F 2p, 27% C 2p"], [12.9, 31.6, 2, "51% C 2p, 46% H 1s"], [13.2, 38.0, 2, "76% C 2p"], [14.6, 96.0, 2, "100% F 2p"], [14.9, 36.5, 2, "62% C 2p, 26% H 1s"], [15.1, 92.4, 4, "98% F 2p"], [15.4, 38.8, 2, "60% C 2p, 30% H 1s"], [16.2, 85.7, 4, "98% F 2p"], [17.2, 219.2, 2, "64% Zn 3d, 24% F 2p"], [17.7, 292.0, 8, "95% Zn 3d"], [18.8, 105.3, 2, "40% F 2p, 27% C 2p"], [19.3, 86.8, 4, "72% F 2p"], [20.5, 45.8, 2, "37% C 2s, 34% H 1s"], [22.7, 84.1, 2, "55% F 2p, 21% C 2s"], [24.2, 36.2, 2, "61% C 2s, 30% H 1s"], [37.3, 106.1, 4, "84% F 2s"], [39.6, 90.4, 2, "70% F 2s"], [91.2, 150.6, 6, "100% Zn 3p", "DFT's"], [138.5, 78.8, 2, "99% Zn 3s", "DFT's"], [279.5, 435.5, 4, "99% C 1s", "DFT's"], [285.3, 436.0, 2, "100% C 1s", "DFT's"], [674.1, 1012.8, 6, "100% F 1s", "DFT's"]], "BEB_cross_section_Å²": {"12 eV": 0.21, "15 eV": 0.98, "20 eV": 3.38, "30 eV": 7.69, "50 eV": 11.9, "70 eV": 13.4, "100 eV": 13.8, "200 eV": 12.2, "500 eV": 7.95, "1000 eV": 5.09}, "its_peak": {"eV": 97, "Å²": 13.8}, "BEB_rate_coefficient_for_Maxwellian_electrons_m³_per_s": {"kT = 2 eV": 1.6e-16, "kT = 3 eV": 1.6e-15, "kT = 5 eV": 1.2e-14, "kT = 10 eV": 7.5e-14}, "agreement": "Its first level, at 10.08 eV, is 2% above ωB97M-V's vertical ionisation energy. Its peak is 15% above that on Hartree–Fock's levels, and its rate at kT = 3 eV is 14% above theirs."}, "in_ωB97M-V": {"dipole_moment_D": 3.24, "mean_polarisability_Å³": 9.73}, "atoms_in_ωB97X-D3(BJ)_Å": "Zn 0.000 0.000 0.000; C 0.399 -0.624 -2.831; C 0.455 0.524 -1.811; H 0.660 -0.279 -3.836; H 1.094 -1.429 -2.575; H -0.599 -1.067 -2.891; H -0.223 1.329 -2.115; H 1.456 0.967 -1.798; F -1.780 -0.923 1.994; C -0.471 -0.568 1.857; F 0.246 -1.649 2.278; F -0.255 0.400 2.791", "run_times": ["ωB97X-D3(BJ) relaxations of a neutral species, with its vibrations, and its single points in four functionals and with spin–orbit coupling, and its ions at that structure, its Hartree–Fock orbitals and its dipole in small fields, in PySCF (12 atoms): 972 s on 8 vCPUs (Intel Xeon).", "ωB97X-D3(BJ) single points of a neutral and its cation, with the neutral's Hartree–Fock orbitals and G0W0 levels, in PySCF (12 atoms): 171 s on 4 vCPUs (AMD EPYC)."]}